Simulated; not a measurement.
{"property": "capture of carriers at a defect's level", "host": "bixbyite Y₂O₃", "formula": "Y2O3", "space_group": "Ia-3", "defect": "Sb on a site of Y", "symbol": "Sb_Y", "level": "(0/-1)", "lies_on": "site 2 of Y's 2 kinds (6 O at a mean 2.28 Å in the crystal)", "method": "Every value is calculated by DFT, and not measured, in our plane-wave PAW DFT code. Each is under its method's name: the screened hybrid HSE06; DD-r²SCAN, which is r²SCAN with a share of 1/ε∞ = 0.267 of unscreened exact exchange; the middle-range hybrid HISS; or plain r²SCAN, whose gap is too narrow. The cell has 160 sites, on r²SCAN's lattice, with one mean-value k-point and smooth cutoffs centred on 510 eV (HSE06 and HISS) and 540 eV (DD-r²SCAN and r²SCAN). Each charge's start came from a search of many sites, shapes and spins in r²SCAN and HSE06. HSE06 relaxed those starts. To find two states that a downhill path joins, one charge's structure is then given the other charge and relaxed. Each method relaxed both states at those spins, and followed each along the line through the minima, with closed shells kept unpolarised. Lower electronic states were searched for at both minima's structures, and not at the other points. The points take a looser SCF tolerance than the default, which moved a test's energy by under 0.2 meV. Where the carrier leaves its orbital on the defect, the difference of the two curves is extended as a straight line. Levels have Kumagai and Oba's correction (Phys. Rev. B 89, 195205), and count from that method's own band edges. The ions beyond the cell are added, as a second vibration that a point charge displaces, to the relaxation energies, Huang–Rhys factors, light, barriers and cross-sections. Cross-sections follow Alkauskas, Yan and Van de Walle (Phys. Rev. B 90, 075202), on each method's anharmonic curves. All take HSE06's electron–phonon coupling with the bands within 26 meV of the edge, uncorrected for the cell's charge, and a point charge's Sommerfeld factor at HSE06's harmonic mean mass. That analysis is by our own code. There is no spin–orbit coupling, dispersion term, vibrational entropy or narrowing of the gap by vibrations.", "lab_check": {"result": "This kind missed most of the marks that were set before it was compared with measurements. Only its levels passed. The figures are HSE06's, mostly for Si, Ge and GaN, and no gate oxide or silicon nitride was checked.", "levels": "Passed in HSE06 and DD-r²SCAN, and missed in the other two. 55 of 57 were found, and missed by 0.13 eV on average (10% of the gap), and by up to 0.67. DD-r²SCAN's missed by 0.13, HISS's by 0.18 and r²SCAN's by 0.28. Differences within a host missed by 0.14 eV, which is 90% of their mean size, though those over 0.2 eV had the right sign in 93% of pairs. The only three in oxides (Ga₂O₃ and ZnO) were all about 0.4 eV too shallow (34 to 71% of their depth). HSE06's gaps of GaN and AlN are 8% too narrow, and the other hybrids' 5 to 16% too wide. Oxides' gaps may be further off.", "relaxation_energies": "Missed. 20 were too large by 0.17 eV on average (53% of the measured mean), as an offset and not a factor, and the other hybrids' were larger still. In GaN about 0.07 eV of that comes from how the measured ones are defined. Changes within a host were good to 28%, and those over 0.1 eV had the right sign in 96% of pairs. Ten phonon energies were 37% too low, largely as they leave out the ions beyond the cell.", "light": "Missed. All 16 energies were too low, by 0.45 eV on average (17%; DD-r²SCAN's missed by 12% and HISS's by 11%) and by up to 1.3 in ZnO, though changes over 0.2 eV within a host all had the right sign. Ten widths in GaN were within 11% on average, but their order was unreliable.", "cross_sections": "Missed badly. 30 of 44 got a value. The 16 that release under three times their relaxation energy were off by a median factor of 10, and by up to 10⁵. The other 14 were off by a median factor of about 6,000, and by up to 10¹⁰ or more, nearly all too low, as were all 7 at attractive centres.", "barriers": "Missed. The cross-sections' own had a value for only 11, which missed by 0.02 eV on average, or as much as their size. Of the 16 classical barriers on the curves, 8 were under 0.1 eV, and the rest were 0.12 to 2.3 eV. So a high barrier or a small cross-section here doesn't show that the real capture is slow."}, "known_error": "A random sample, of 69 levels of 25 defects, was repeated in HSE06 in a cell about twice as large, at one k-point. In gaps over 2 eV the levels moved by 0.3% of the gap on average, the relaxation energies by 1.5% of their mean and the barriers by 5% of theirs. In narrower gaps those were 1.3%, 7% and 27%, the last mostly in a few cases. Cross-sections typically moved under twofold, but at worst by over 10⁵ (in Ge). By the later, fuller set of those repeats, about one in nine distances between the minima, and one in seven Huang–Rhys factors, moved by 10% or more. Searching 26 crossings in all coordinates changed their barriers by about 20% of their mean, and lowered 5 by over 0.1 eV. In a small cell, VASP's HSE06 repeated 172 sums of the two relaxation energies to 0.3% of their mean in the wider gaps, and to 0.5% in the narrower. In one more it ended in another electronic state, and was 55% higher. A barrier that rests on an extended curve is rough. Searching 47 defects again, with three times the random moves, found a state that was over 0.1 eV lower at 5 of their 154 stable charges (3%), all in oxides.", "definitions": "Q is the mass-weighted distance along the straight line from the higher charge's minimum (x = 0) to the lower's (x = 1). A charge's relaxation energy is its energy at the other's structure above its own minimum. Its phonon energy is from the cell's curvature along Q about that minimum, and its Huang–Rhys factor counts the phonons in its relaxation. A barrier on the curves is the least classical energy at which the two states meet, with the carrier at its band's edge. Tunnelling or a crossing off the line can make a real activation energy far lower, and a repulsive centre's field adds to it. Marcus's is (released − λ)²/4λ, for the mean relaxation energy λ, where the two are within twofold. A capture is inverted if it releases more than the final charge's relaxation energy. Light's energies are vertical ones, between the level and that band's edge. They're given where they lie in the gap and both charges keep the carrier on the defect, and don't show that it glows. A width is at half height, for a Gaussian. It takes one vibration along the line for all those in the cell, and so is narrower than they would give wherever soft and stiff ones both take part. A cross-section is for direct capture by many phonons alone, into one final structure, and is the coefficient over √(3kT/m), with the density-of-states mass. It leaves out capture through excited or hydrogen-like states, other vibrations, Auger capture and light, so a real one can be far larger. The carrier is taken to be in its band, though many oxides trap holes by themselves. A host's atom between the sites, with an empty site beside it, has sometimes just swung aside by about 1 Å, with its bonds whole. A small v is a vacancy.", "notes_with_values_in_HSE06_unless_they_name_another_method": ["In this host HSE06 traps a hole with no defect, about 0.13 eV from its band's edge. So a defect binds one only by as much as its level is deeper than that.", "Some of these results are doubtful; see the notes after them."], "band_gap_eV": {"HSE06": 5.66, "DD-r²SCAN": 6.82, "HISS": 6.42, "r²SCAN": 4.67}, "level_above_valence_band_eV": {"HSE06": 4.57, "DD-r²SCAN": 5.23, "HISS": 5.19, "r²SCAN": 3.8}, "distance_between_the_minima_u½Å": {"HSE06": 5.9, "DD-r²SCAN": 6.26, "HISS": 6.1, "r²SCAN": 6.05}, "longest_move_of_an_atom_Å": {"HSE06": 0.62, "DD-r²SCAN": 0.74, "HISS": 0.72, "r²SCAN": 0.62}, "part_of_each_relaxation_energy_from_ions_beyond_the_cell_eV": 0.29, "states": [{"charge": 0, "net_spin_μB": 0, "structure_in_HSE06": "One Sb lies on a 6-fold site of Y, with 5 O at 2.09 to 2.52 Å.", "relaxation_energy_eV": {"HSE06": 1.87, "DD-r²SCAN": 2.04, "HISS": 2.07, "r²SCAN": 1.77}, "phonon_energy_meV": {"HSE06": 24, "DD-r²SCAN": 27, "HISS": 27, "r²SCAN": 23}, "Huang_Rhys_factor": {"HSE06": 69.0, "DD-r²SCAN": 69.0, "HISS": 70.0, "r²SCAN": 68.0}}, {"charge": -1, "net_spin_μB": 1, "structure_in_HSE06": "One Sb lies 0.53 Å from a 6-fold site of Y, with 4 O at 2.07 to 2.59 Å.", "relaxation_is_a_rough_one_from_an_extended_curve_in": "HSE06, HISS and r²SCAN", "relaxation_energy_eV": {"HSE06": 2.1, "DD-r²SCAN": 1.86, "HISS": 2.39, "r²SCAN": 1.97}, "phonon_energy_meV": {"HSE06": 21, "DD-r²SCAN": 22, "HISS": 22, "r²SCAN": 20}, "Huang_Rhys_factor": {"HSE06": 90.0, "DD-r²SCAN": 76.0, "HISS": 98.0, "r²SCAN": 88.0}}], "electron_capture": {"reaction": "Sb_Y(0) + e⁻ → Sb_Y(-1)", "centre": "neutral", "energy_released_eV": {"HSE06": 1.09, "DD-r²SCAN": 1.59, "HISS": 1.23, "r²SCAN": 0.87}, "barrier_rests_on_an_extended_curve_in": "HSE06, HISS and r²SCAN", "barrier_on_the_curves_eV": {"DD-r²SCAN": 0.05}, "Marcus's_barrier_eV": {"HSE06": 0.1, "DD-r²SCAN": 0.02, "HISS": 0.11, "r²SCAN": 0.13}, "absorbed_light_that_frees_the_carrier_eV": {"HSE06": 2.96, "DD-r²SCAN": 3.63, "HISS": 3.3, "r²SCAN": 2.64}, "direct_multiphonon_cross_section_at_300_K_cm²": {"HSE06": 8.2e-17, "DD-r²SCAN": 1e-14, "HISS": 2.6e-17, "r²SCAN": 1.7e-17}, "its_range_among_the_hybrids_in_decades": 2.6, "in_HSE06": {"coupling_eV_per_u½Å": 0.017, "coupling_taken_at": "Sb_Y(-1)", "Sommerfeld_factor_at_300_K": 1.0, "coefficient_at_300_K_cm³_per_s": 1.3e-09, "cross_section_cm²": {"150 K": 5.3e-18, "450 K": 2.5e-16}, "its_activation_energy_near_300_K_eV": 0.08}}, "hole_capture": {"reaction": "Sb_Y(-1) + h⁺ → Sb_Y(0)", "centre": "attractive", "energy_released_eV": {"HSE06": 4.57, "DD-r²SCAN": 5.23, "HISS": 5.19, "r²SCAN": 3.8}, "barrier_on_the_curves_eV": {"HSE06": "not found, as too few points count", "DD-r²SCAN": "over 2.5", "HISS": "over 2.5"}, "Marcus's_barrier_eV": {"HSE06": 0.84, "DD-r²SCAN": 1.38, "HISS": 0.99, "r²SCAN": 0.5}, "emitted_light_eV": {"HSE06": 2.7, "DD-r²SCAN": 3.19, "HISS": 3.13, "r²SCAN": 2.03}, "its_width_at_0_K_eV": {"HSE06": 0.47, "DD-r²SCAN": 0.46, "HISS": 0.47, "r²SCAN": 0.45}, "doubts_on_the_cross_section": "An attractive centre often captures much faster through its hydrogen-like states.", "direct_multiphonon_cross_section_at_300_K_cm²": {"DD-r²SCAN": "under 1e-24", "HISS": "under 1e-24", "r²SCAN": "under 1e-24"}, "in_HSE06": {"coupling_eV_per_u½Å": 0.0099, "coupling_taken_at": "Sb_Y(-1)", "Sommerfeld_factor_at_300_K": 20.0}}, "agreement_between_methods": {"the_level_lies": {"in the gap's upper half": "HSE06, DD-r²SCAN, HISS and r²SCAN"}, "the_lower_barrier_on_the_curves_is": {"the electron's": "DD-r²SCAN, HISS and r²SCAN"}, "the_electron's_capture_is": {"not inverted": "HSE06, DD-r²SCAN, HISS and r²SCAN"}, "the_hole's_capture_is": {"inverted": "HSE06, DD-r²SCAN, HISS and r²SCAN"}, "range_of_λ_among_the_hybrids_as_percent_of_its_mean": 14}, "atoms_in_HSE06": {"orbital_that_takes_the_carrier": "By Löwdin's projections at x = 0.5 and one k-point, which can make like atoms differ, it has 51% on Sb1 (mostly p), 9% on O1 (mostly p) and 5% on O3 (mostly p), and 1% on the half of the atoms that is furthest from the defect.", "bonds_and_near_distances_that_change_most_Å_from_0_to_-1": ["O1–Sb1 2.087 → 2.543", "O4–Sb1 2.517 → 2.854", "Y1–O1 2.416 → 2.157", "Y2–O1 2.451 → 2.247", "O3–Y4 2.386 → 2.243", "Y5–O1 2.306 → 2.179"], "columns": "atom | place at x = 0, in Å from the defect's middle | move to x = 1, in Å | moments at x = 0 and 1, in μB | Bader charges likewise", "nearest_atoms": ["Sb1 | 0.00 0.00 0.00 | 0.27 0.29 0.16 | 0.00 0.51 | 1.95 1.33", "O2 | 1.48 -0.96 1.15 | 0.08 -0.12 -0.04 | 0.00 0.04 | -1.44 -1.44", "O3 | 1.49 1.06 -1.09 | 0.09 -0.07 -0.20 | 0.00 0.06 | -1.44 -1.44", "O4 | -1.42 -1.62 1.30 | -0.03 -0.02 0.06 | 0.00 0.03 | -1.46 -1.46", "O5 | -1.42 1.55 -1.39 | 0.05 0.06 0.04 | 0.00 0.01 | -1.46 -1.46", "O6 | -1.15 -1.59 -1.95 | 0.05 0.04 0.05 | 0.00 0.04 | -1.45 -1.45", "Y1 | -2.41 -0.07 2.60 | -0.05 0.00 0.00 | 0.00 0.01 | 2.24 2.23", "Y2 | -2.41 2.63 0.27 | -0.02 -0.02 0.07 | 0.00 0.01 | 2.23 2.23", "Y3 | 2.91 0.01 2.65 | -0.01 0.00 -0.03 | 0.00 0.04 | 2.24 2.23", "Y4 | 2.89 -0.03 -2.69 | 0.04 -0.01 -0.06 | 0.00 0.01 | 2.25 2.24", "Y5 | 0.28 2.99 2.61 | -0.04 -0.02 -0.01 | 0.00 0.06 | 2.23 2.22"]}, "curves_in_HSE06": {"columns": "x | Q in u½Å | the cell's energy in eV above its own minimum, of Sb_Y(0) | of Sb_Y(-1). Brackets mark a point that the curve leaves out, as one charge's electrons are changing their state there or before it, and a dash one that wasn't obtained.", "points": ["-0.93 | -5.51 | 2.595 | (3.951)", "-0.70 | -4.10 | 1.406 | (2.781)", "-0.47 | -2.77 | 0.617 | (2.008)", "-0.25 | -1.48 | 0.167 | (1.571)", "0.00 | 0.00 | 0.000 | (1.409)", "0.17 | 0.98 | 0.064 | (1.209)", "0.33 | 1.97 | 0.239 | 0.817", "0.50 | 2.95 | 0.497 | 0.463", "0.67 | 3.93 | 0.816 | 0.205", "0.83 | 4.92 | 1.178 | 0.051", "1.00 | 5.90 | 1.575 | 0.000", "1.28 | 7.53 | 2.328 | 0.141", "1.57 | 9.26 | 3.294 | 0.611", "1.85 | 10.93 | 4.466 | 1.410", "2.14 | 12.65 | (5.965) | 2.605"]}, "host_crystal": {"primitive_cell_Å": ["5.3045 5.3045 5.3045", "5.3045 -5.3045 -5.3045", "-5.3045 5.3045 -5.3045"], "supercell_matrix": [[-1, 1, 0], [0, -1, 1], [1, 2, 1]], "nearest_image_Å": 15, "means_over_directions_in_r²SCAN": {"optical_permittivity": 3.75, "static_permittivity": 12.8, "mean_longitudinal_optical_phonon_meV": 74}, "masses_of_one_band_and_valley_in_HSE06": {"electron": {"density_of_states": 0.52, "harmonic_mean": 0.52}, "hole": {"density_of_states": 2.9, "harmonic_mean": 2.5}}}, "notes_on_the_results": {"notes_with_values_in_HSE06_unless_they_name_another_method": ["This Sb_Y(0) lies 0.16 eV above the lowest that was found at that charge, which lies on site 1 of Y's 2 kinds (6 O at a mean 2.28 Å in the crystal). The level between the two charges' lowest states, which needs a change of site, is at 4.73 eV from the valence band's edge.", "Sb_Y(-1) is never the lowest charge (a negative U), by at least 0.26 eV: 0 and -2 are equal at 4.47 eV from the valence band's edge, though their lowest states and its own aren't all on one kind of site.", "In HSE06 the curves leave out one or more points at or between the minima, from where the energy or slope breaks from their trend, so barriers beyond that are less sure.", "In HSE06, DD-r²SCAN, HISS and r²SCAN an atom moves by over 0.6 Å, so one straight vibration describes the change only roughly.", "In HISS the bound on the hole's barrier holds only on this straight line. Two parabolas with the mean relaxation energy would cross at under half that height, so a bent path may be far lower.", "In HISS the carrier changes its orbital on the defect between the minima. The curves keep to one orbital, so barriers beyond that change are less sure."]}, "run_times": ["HSE06 relaxation and search for lower electronic states in our DFT code, 4 runs (160 atoms): 28 to 36 s each on one H100.", "HSE06 in our DFT code: both charges' relaxations, the points of both curves, and the searches for lower electronic states (160 atoms): 430 s on one H100.", "HSE06 relaxation of the perfect supercell, and band edges in the primitive cell, in our DFT code (160 atoms): 20 s on one H200.", "HSE06 electron–phonon couplings with the band edges in our DFT code (160 atoms): 217 s on one H100.", "DD-r²SCAN in our DFT code: both charges' relaxations, the points of both curves, and the searches for lower electronic states (160 atoms): 386 s on one H100.", "DD-r²SCAN relaxation of the perfect supercell, and band edges in the primitive cell, in our DFT code (160 atoms): 20 s on one H200.", "HISS in our DFT code: both charges' relaxations, the points of both curves, and the searches for lower electronic states (160 atoms): 499 s on one H100.", "HISS relaxation of the perfect supercell, and band edges in the primitive cell, in our DFT code (160 atoms): 37 s on one H200.", "r²SCAN in our DFT code: both charges' relaxations, the points of both curves, and the searches for lower electronic states (160 atoms): 1,712 s on 32 vCPUs (AMD EPYC 9755).", "r²SCAN relaxation of the perfect supercell, and band edges in the primitive cell, in our DFT code (160 atoms): 18 s on 32 vCPUs (AMD EPYC)."]}